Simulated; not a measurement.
{"formula": "Hf3AlN", "space_group": "Cmcm", "property": "dilute substitutional solute", "of": {"solute": "As"}, "method": {"name": "r²SCAN supercell, relaxed in a fixed cell and corrected for its strain", "program": "our DFT code", "known_error": "In pure non-magnetic metals, plain r²SCAN missed 22 measured heats of solution by 0.13 eV on average and up to 0.5, 32 changes of volume by 0.6 Å³ and up to 3.8, with transition metals' the worst, and 18 bindings with a vacancy by 0.07 eV and up to 0.2, and all three heats at saturation were 0.3 to 0.7 eV too high; no compound was checked."}, "notes": ["One atom of As took the place of one of Al or N or Hf in a supercell of 60 atoms that repeats every 9.9 Å, and the atoms were relaxed in the fixed cell. Each of four unlike sites was calculated.", "An element's sites are numbered in the order in which the structure lists them.", "The values leave out spin–orbit coupling."], "values": {"replaces": "Al", "heat_of_solution_from_its_element_eV": -2.27, "chemical_potential_of_the_replaced_atom_for_that_heat_from_its_element_eV": -1.05, "heat_of_solution_at_saturation_eV": 0.19, "change_of_volume_Å3_per_solute_atom": -3.6}, "structure": {"cell": {"a": 3.308, "b": 11.345, "c": 8.856}, "sites": [["Hf", "4c", 0, 0.0434, 0.25], ["Hf", "8f", 0, 0.3714, 0.0421], ["Al", "4c", 0, 0.7468, 0.25], ["N", "4a", 0, 0, 0]], "relaxed_in": "r²SCAN", "starting_structure": "a calculated one from the Materials Project"}, "ground_state": {"method": "r²SCAN", "program": "our DFT code", "energy_above_hull_meV_per_atom": 0, "magnetic_order": "none"}, "repeats": [{"of": "a solute", "report": ["As as a solute, by VASP in r²SCAN, with the atoms where our DFT code left them, and our DFT code's values in brackets: its heat of solution is −2.29 eV (−2.27), its heat at saturation is 0.16 eV (0.19) and it changes the volume by −3.8 Å³ (−3.6).", "Only the sites that gave those values were repeated. The repeat keeps the first calculation's atoms and supercell, so it doesn't show whether a lower form was missed, or test the supercell's size. It takes the first calculation's corrections for finer k-points and for the cell's swelling, its bulk modulus, and its chemical potentials as counted from the elements."], "run_times": {"this_calculation": ["Our DFT code, r²SCAN single point (10 atoms, 96 k-points): 7 s on 4 vCPUs (AMD EPYC 9R45)."]}}], "notes_on_the_results": {"notes": ["Its heat of solution on Al is −2.27 eV, counted from black As (space group Cmce, not its usual form), so dissolving it gives off heat. That is for the growth of the host that favours the solute most, with a chemical potential, counted from the element at 0 K, of −1.05 eV for Al, in equilibrium with solid Hf₃N from Alexandria. The heat would be −0.55 eV on N, 1.72 eV on Hf2 and 2.63 eV on Hf1, in the growth that favours each. So those differences needn't be site preferences. The As prefers the site of Al to that of N by 1.71 eV where the host is grown poorest in Al, the site of Al to that of N by 1.69 eV where it is poorest in N, and the site of Al to that of N by 2.01 eV where it is poorest in Hf. At saturation the heat on Al is 0.19 eV, with chemical potentials, counted from the elements at 0 K, of −1.95 eV for As and −0.55 eV for Al, in equilibrium with solid Hf₃AsN from Alexandria. That heat depends on how stable solid Hf₃AsN really is, for which only a predicted structure was used. The higher the heat at saturation, the less dissolves.", "With the As on Al, relaxing moves the nearest atoms: 9 Hf by between 0.05 Å inwards and 0.06 Å outwards; 2 Al by 0.14 Å outwards. The As ends 0.03 Å off the site, and as nearest neighbours has 9 Hf at 2.78 to 3.46 Å and 2 Al at 3.45 Å. By the cell's stress and the host's bulk modulus, each atom of As would shrink the crystal by 3.6 Å³, or 22% of a mean atom's volume. This state has no moments, and no run started with one on the solute.", "On N the As would change the volume by +19.3 Å³, and has 6 Hf at 2.48 Å. On Hf2 it would change the volume by +2.4 Å³, ends 0.69 Å off the site, and has 3 Al at 2.50 to 2.83 Å, 2 Hf at 2.76 Å and 2 N at 2.84 Å. On Hf1 it would change the volume by +5.9 Å³, ends 0.79 Å off the site, and has 1 Al at 2.48 Å, 5 Hf at 2.64 to 2.83 Å and 2 N at 2.68 Å.", "No site between the atoms was calculated. Each cell was relaxed again after the As had been pushed 0.3 Å off its place, so that no symmetry could hold it. That lowered the cell's energy by 0.63 eV for the lone As on Hf1, and the results above are for that form. A lower form may still have been missed. Zero-point motion and the entropy of vibrations are left out."]}, "run_times": {"this_property": ["Our DFT code, r²SCAN single point (10 atoms, 864 k-points): 23 s on 4 vCPUs (AMD EPYC 9R45).", "Our DFT code, r²SCAN single point, 7 runs: from 13 s (10 atoms, 864 k-points) to 6.8 min (60 atoms, 144 k-points) on 16 vCPUs (AMD EPYC), summing to 21 min.", "Our DFT code, r²SCAN relaxation in a fixed cell, 13 runs (60 atoms, 16 k-points): from 33 s (4 steps) to 2.0 min (7 steps) on 16 vCPUs (AMD EPYC), summing to 16 min.", "Its runs, timed or not, include those on the perfect crystal, but not any shared ones behind its elements' energies and its competing phases."]}}